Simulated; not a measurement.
{"formula": "SrAl2Te2Se2", "space_group": "Cccm", "property": "refractive index and optical absorption", "method": {"name": "r²SCAN+rVV10 by independent particles, moved to HSE06's gap, without excitons, local fields, phonons or spin–orbit coupling", "program": "dft", "known_error": "In our tests on 54 crystals with direct gaps over 1.2 eV, it missed the refractive index measured below the gap by 3% on average, while Abbe numbers were about a quarter too high, and absorption near the edge was often only half the measured."}, "notes": ["If p, d or f levels of Te form a band edge, spin–orbit coupling mixes them, which can brighten a weak or forbidden transition, though not one that parity forbids, and can shrink the spread between polarisations.", "The onsets share the error of HSE06's gap. In our tests on 150 semiconductors to which it gave 1 to 4 eV, HSE06 missed the measured gap by 0.3 eV on average, and was up to about 1 eV too narrow in ionic ones.", "Coordinates of k are in the reciprocal axes of the conventional cell.", "The remaining notes are on the crystal's structure and ground state.", "The gap in r²SCAN+rVV10 is typically 20 to 30% too narrow, by our tests."], "structure": {"cell": {"a": 6.496, "b": 11.502, "c": 11.281}, "sites": [["Sr", "4a", 0, 0, 0.25], ["Al", "8l", 0.0169, 0.2553, 0], ["Te", "8l", 0.2449, 0.9217, 0], ["Se", "8k", 0.25, 0.25, 0.1651]], "relaxed_in": "r²SCAN+rVV10", "starting_structure": "a calculated one, made by putting other elements into a structure from the Materials Project or the Crystallography Open Database and relaxing it with the learned potential PET-OMat"}, "values": {"refractive_index_at_long_wavelengths": 2.42, "electronic_permittivity": 5.84, "refractive_index_at_589_nm": 2.56, "refractive_index_at_589_nm_by_polarisation": {"along a": 2.67, "along b": 2.6, "along c": 2.4}, "birefringence_at_long_wavelengths": 0.214, "birefringence_at_589_nm": 0.27, "abbe_number": 13, "onset_of_direct_absorption_at_1_per_μm_eV": 3.64, "onset_above_band_gap_eV": 0.75, "onset_of_direct_absorption_at_10_per_μm_eV": 3.87, "direct_absorption_at_589_nm_per_μm": 0, "efficiency_of_an_ideal_solar_cell_0.5_μm_thick_by_direct_absorption_percent": 0.6}, "ground_state": {"method": "r²SCAN+rVV10", "program": "dft", "energy_above_hull_meV_per_atom": 27, "magnetic_order": "none"}, "notes_on_the_results": {"notes": ["Every transition is moved up by 0.45 eV, which makes the least direct gap 3.32 eV, as in HSE06. The band gap in HSE06 is 2.90 eV, and without phonons nothing is absorbed between the two.", "The transition across r²SCAN+rVV10's least direct gap, at the zone-boundary point k = (0, 1, 0), is forbidden or nearly so: its Kane energy 2|p|²/m is under 0.01 eV. The first transition at that point whose mean Kane energy is 1 eV or more lies 0.95 eV higher.", "Direct absorption that is under 1 per μm, but can still matter in a thick piece, begins at the least direct gap of 3.32 eV.", "Some polarisation reaches 1 per μm at 3.62 eV, and at 3.93 eV all of them do, a spread of 0.31 eV. By axis, it is first reached at 3.76 eV along a, 3.62 eV along b and 3.93 eV along c.", "Up to 10 eV, the mean ε₂, smoothed, has a peak of 13 at 5.5 eV.", "Sunlight (AM1.5G) offers 2.5 mA/cm² above the band gap of 2.90 eV, of which a film 500 nm thick on a mirror, with no reflection at its front, absorbs 0.3 by direct transitions. With only the radiative loss of a perfect absorber with that gap, a film's efficiency would be 0.6%. With so indirect a gap a real film also absorbs with a phonon's help, as silicon does, and could be far more efficient.", "Spin–orbit coupling, which is left out, narrows the band gap by 0.07 eV, but hardly changes the least direct one."]}, "run_times": {"this_property": ["HSE06 single point with band energies (14 atoms, 24 k-points, bands at 6 k-points): 24 s on 16 vCPUs (AMD EPYC).", "r²SCAN+rVV10 single point with independent-particle optics, 2 runs (14 atoms, 48 k-points): 40 s (1 k-point for the optics, 42 empty bands) and 9.4 min (84 empty bands) on 4 vCPUs (AMD EPYC).", "Together these used 47 vCPU-minutes."]}}